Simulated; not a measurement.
{"formula": "Y2IrSn", "space_group": "P2_1/m", "property": "optical response and colour of a metal", "method": {"name": "r²SCAN", "program": "dft", "known_error": "In our tests on 21 metals, its reflectance near 633 nm missed the measured one by 4 percentage points in the median, but by 19 to 28 in copper, TiN and AuAl₂, and in an earlier test by 38 in VN."}, "notes": ["The spectrum is that of independent particles, without local fields or spin–orbit coupling. The free electrons' damping isn't calculated, but taken as 0.1 eV. The transitions between bands are smeared by 0.1 eV, and their lifetimes, which would smooth peaks and dips, are left out.", "A reflectance is a flat surface's at normal incidence, and the colour is that of its mirror reflection in daylight. They and ε are means over polarisations. The film is free-standing and has that mean ε, and the sunlight is AM1.5G. The sphere is far smaller than the wavelength, and a value for a range is a mean over photon energy. The dip is the lowest clear local minimum from 390 to 750 nm, and its place is only rough.", "The lowest plasmon is taken as the first energy at which ε₁ rises through zero with an ε₂ under 2, or under 5 if that zero is sharp. The strongest peak of energy loss can lie far higher. Over 8 eV ε₁ often grazes zero, so the plasmon can be many eV wide, and another zero could have counted. Its energy hasn't been tested against measurement."], "structure": {"cell": {"a": 6.219, "b": 3.942, "c": 8.659, "beta": 109.74}, "sites": [["Y", "2e", 0.1715, 0.25, 0.3921], ["Y", "2e", 0.7492, 0.25, 0.9555], ["Ir", "2e", 0.1168, 0.25, 0.796], ["Sn", "2e", 0.6261, 0.25, 0.295]], "relaxed_in": "r²SCAN", "starting_structure": "a calculated one from the Alexandria database"}, "values": {"unscreened_plasma_energy_of_free_electrons_eV": 2.66, "least_unscreened_plasma_energy_over_polarisations_eV": 1.89, "polarisation_of_plasmon_and_onset": "in the direction in which the crystal conducts best", "lowest_plasmon_eV": 14.18, "interband_onset_eV": null, "reflectance_percent": {"450 nm": 40, "550 nm": 46, "633 nm": 51, "650 nm": 52}, "permittivity_at_633_nm": {"ε1": -1.7, "ε2": 16}, "dip_in_reflectance": {"wavelength_nm": 440, "reflectance_percent": 40}, "interband_ε2": {"0.5 eV": 46, "0.75 eV": 41, "1 eV": 37, "1.25 eV": 33, "1.5 eV": 24, "2 eV": 15, "3 eV": 12, "5 eV": 8.7}, "plasmonic_quality_−ε1/ε2_at_633_nm": 0.11, "colour_CIELAB": {"L*": 74, "a*": 2, "b*": 6, "C*": 7}, "sunlight_absorbed_by_an_opaque_piece_percent": 46, "daylight_through_a_10_nm_film_percent": 33, "width_of_hyperbolic_range_eV": 0.0, "absorption_of_a_small_sphere_in_water_um2_per_um3": {"400 to 700 nm": 17, "700 to 1350 nm": 5.7}, "mean_interband_ε2_from_800_to_2500_nm": 36}, "ground_state": {"method": "r²SCAN", "program": "dft", "energy_above_hull_meV_per_atom": 7, "magnetic_order": "none"}, "notes_on_the_results": {"notes": ["The free electrons' plasma energy is 2.66 eV (3.6 along b, 2.2 at 5° from c and 1.9 nearly perpendicular to the bc plane). The plasmon is given for light polarised in the direction in which the crystal conducts best. That polarisation's ε₁ first rises through zero at 0.60 eV, but with an ε₂ of 43 that is too damped to count as a plasmon. The lowest zero that is sharp, or has little loss, is the plasmon at 14.18 eV.", "For light polarised in the direction in which the crystal conducts best, the ε₂ of the transitions between bands is already over 1 at 0.3 eV, the lowest energy that is looked at, so no onset is given. A clear window, in which it stays under 1 just above the plasmon, is looked for only where the plasmon lies under 5 eV.", "At 633 nm, by axis, ε is −3.8 + 22i along b, −1.3 + 13i at 15° from c and 0.14 + 12i at 35° from a. Depending on the polarisation, the reflectance runs from 44 to 59%, a contrast of 14 points by the unrounded values.", "The absorption of a small sphere of it in water has no strong, clear peak between 0.5 and 5 eV, but rises to 59 μm² per μm³ by 5 eV. The sphere's plasmon needs ε₁ near −3.5 and a small ε₂.", "From 1.94 eV to 5.43 eV, ε₁ is negative for one polarisation and positive for another, and that is the widest of several such stretches. But to count as hyperbolic it has to be larger in size than ε₂ in both, and no such range is 0.05 eV wide. Within that stretch it comes nearest at 4.24 eV, where ε is −2.8 + 7.9i along b and 3.9 + 11i at 54° from c."]}, "run_times": {"this_property": ["r²SCAN single point with independent-particle optics (8 atoms, 288 k-points, 86 empty bands): 49 min on 4 vCPUs (AMD EPYC)."]}}